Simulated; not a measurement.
{"formula": "Tl2Ag2NpSe4", "space_group": "C2/m", "property": "refractive index and optical absorption", "method": {"name": "r²SCAN+rVV10 by independent particles, moved to HSE06's gap, without excitons, local fields, phonons or spin–orbit coupling", "program": "dft", "known_error": "We have no test on magnets, and in our tests on 54 other crystals with direct gaps over 1.2 eV, it missed the refractive index measured below the gap by 3% on average."}, "notes": ["In a magnet one shift for all transitions is crude, and those within an ion's own shell, which colour many such crystals, are missing. With Tl and Np, spin–orbit coupling could lower the edge by anything from almost nothing to about 1.2 eV, and no value from this spectrum is corrected for that. If p, d or f levels of Tl and Np form a band edge, spin–orbit coupling mixes them, which can brighten a weak or forbidden transition, though not one that parity forbids, and can shrink the spread between polarisations. r²SCAN+rVV10 misplaces the f levels of Np, so the transitions from or to them are unreliable.", "Spin–orbit coupling, which is left out, splits a partly filled f shell, and may change the gap and this spectrum markedly.", "The onsets share the error of HSE06's gap. We have no test on such magnets, and in our tests on four magnetic dioxides of actinides HSE06 missed the measured gap by 0.3 eV on average.", "The remaining notes are on the crystal's structure and ground state.", "A partly filled 5f shell has several states in r²SCAN, and a calculation can end in one that is up to 0.1 eV per atom above the lowest, with another gap and another ranking of the magnetic orders.", "The ground state's moments on neptunium are the spins alone, without the orbital moments that spin–orbit coupling brings. The real moments on neptunium, and their order, may be quite different, or they may vanish.", "r²SCAN puts the filled 5f levels of neptunium too high and the empty ones too low, so the real gap may be much wider than r²SCAN's.", "With spin–orbit coupling a gap in r²SCAN+rVV10 is usually too narrow, so it needn't be nearer the real one than the gap without.", "r²SCAN+rVV10 can choose the wrong magnetic order, or give one to a crystal that really has none."], "caution": "The crystal's structure or ground state is in some doubt; see the notes after the results.", "values": {"refractive_index_at_long_wavelengths": 2.98, "electronic_permittivity": 8.86, "refractive_index_at_589_nm": 3.61, "refractive_index_at_589_nm_by_polarisation": {"at 31° from b": 3.52, "at 30° from c": 3.54, "nearly perpendicular to the bc plane": 3.76}, "birefringence_at_long_wavelengths": 0.152, "birefringence_at_589_nm": 0.242, "abbe_number": null, "onset_of_direct_absorption_at_1_per_μm_eV": 1.79, "onset_above_band_gap_eV": 0.29, "onset_of_direct_absorption_at_10_per_μm_eV": 2.12, "direct_absorption_at_589_nm_per_μm": 9.5, "efficiency_of_an_ideal_solar_cell_0.5_μm_thick_by_direct_absorption_percent": 22.5}, "structure": {"cell": {"a": 15.279, "b": 4.206, "c": 7.862, "beta": 111.26}, "sites": [["Tl", "4i", 0.1358, 0, 0.5747], ["Ag", "4i", 0.3177, 0, 0.0173], ["Np", "2a", 0, 0, 0], ["Se", "4i", 0.1964, 0, 0.2058], ["Se", "4i", 0.4925, 0, 0.2425]], "relaxed_in": "r²SCAN+rVV10", "starting_structure": "a calculated one from the Alexandria database"}, "ground_state": {"method": "r²SCAN+rVV10", "program": "dft", "energy_above_hull_meV_per_atom": 0, "magnetic_order": "antiferromagnetic"}, "notes_on_the_results": {"notes": ["Every transition is moved up by 0.71 eV, which makes the least direct gap 1.60 eV, as in HSE06. The band gap in HSE06 is 1.50 eV, and without phonons nothing is absorbed between the two.", "The transition across r²SCAN+rVV10's least direct gap is forbidden or nearly so: its Kane energy 2|p|²/m is under 0.01 eV. The first transition at that point whose mean Kane energy is 1 eV or more lies 1.36 eV higher.", "Some polarisation reaches 1 per μm at 1.75 eV, and at 1.90 eV all of them do, a spread of 0.15 eV. The first polarisation lies at 40° from a and the last at 7° from c, 81° apart.", "Up to 9 eV, the mean ε₂, smoothed by 0.1 eV, has peaks of 4.5 at 2.4 eV and 12 at 4.5 eV.", "Light of 589 nm lies above the direct gap, so the index there is the real part of a complex one, which we haven't tested and which can change fast with the wavelength. The mean index doesn't rise from 656 nm to 486, where it is 3.54 and 3.25, so it has no Abbe number.", "Sunlight (AM1.5G) offers 28.9 mA/cm² above the band gap of 1.50 eV, of which a film 500 nm thick on a mirror, with no reflection at its front, absorbs 20.4 by direct transitions. With only the radiative loss of a perfect absorber with that gap, a film's efficiency would be 22.5%.", "The remaining notes are on the crystal's structure and ground state.", "The ground state's band edges weren't searched for again with spin–orbit coupling, so its gap with that may be too wide."]}, "run_times": {"this_property": ["HSE06 single point with band energies, 2 runs (18 atoms, 3×3×3 k-mesh, bands at 9 k-points, spin-polarised): 14 to 28 min each on 32 vCPUs (Intel Xeon).", "PBEsol+U single point, 2 runs (18 atoms, 8 k-points, spin-polarised): 32 s to 13 min each on 4 vCPUs (Intel Xeon).", "PBEsol+U search for the lowest filling of the orbitals (18 atoms, 8 k-points, spin-polarised, light settings): 11 min on 4 vCPUs (Intel Xeon).", "r²SCAN+rVV10 single point with independent-particle optics, 2 runs (18 atoms, 100 k-points, spin-polarised): 3.4 min (1 k-point for the optics, 52 empty bands) and 56 min (109 empty bands, k·p interpolation between the k-points) on 16 vCPUs (AMD EPYC).", "Together these used 40 vCPU-hours."]}}